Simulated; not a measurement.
{"molecule": "CuCp(NCMe)", "what": "The cross section and rate for the ionisation of (acetonitrile)(cyclopentadienyl)copper by electrons, with its polarisability, in the gas", "formula": "C7H8CuN", "ligands": {"Cp": "cyclopentadienyl", "NCMe": "acetonitrile"}, "about": "Each species is calculated as one molecule in vacuum, in its lowest form found. Molecules are chosen to fill series, and some have never been made.", "series": ["The ions of MCp(NCMe), in the gas", "The ions of Cu(NCMe)X, in the gas", "The ions of CuCpL (L neutral), in the gas"], "method": {"structure": "The lowest form found of the neutral, a singlet, from starts that the learned potential OrbMol-v2 proposed. It was relaxed in ωB97X-D3(BJ), in PySCF.", "cross_section": "The binary-encounter-Bethe (BEB) model of Kim and Rudd (Phys. Rev. A 50, 3954), a formula with no fitted constant, on the binding and kinetic energies of Hartree–Fock orbitals from PySCF 2.15.1. Those are in def2-TZVP. The level with the largest share (93%) of the orbital that ωB97X-D3(BJ)'s ion lacks is moved to ωB97M-V's vertical ionisation energy, as is any that lies above that, and the others keep Hartree–Fock's energies, which are often too deep. The rates depend strongly on those levels, so they're rougher than the peak. It's the total over all the ions that a collision gives, but leaves out excitation followed by autoionisation. Orbitals of like energies are listed together. Atoms beyond Ne have that basis uncontracted, and SBKJC core potentials, after Huo and Kim (Chem. Phys. Lett. 319, 576). Ionisation from those cores is left out.", "on_G₀W₀'s_levels": "The same sum, on ωB97X-D3(BJ)'s orbitals in that basis, with their binding energies from PySCF's G₀W₀ (density-fitted, by analytic continuation), and with no level moved. Each estimates a band of the photoelectron spectrum, without spin–orbit coupling, though beyond about 20 eV a real band often breaks up into satellites. Levels that DFT puts deeper than 40 eV only keep DFT's energies, and are marked so. A level's make-up is Löwdin's, in the free atoms' orbitals.", "dipole_and_polarisability": "ωB97M-V without its VV10 term, in PySCF, with all electrons in x2c-TZVPPall and diffuse functions. The polarisability is the electronic part alone, from the dipole in small static fields."}, "checks_against_measurements": ["On 1 measured peak cross section of a transition metal's compound, BEB on Hartree–Fock's levels is off by 0.30 Å² (2.0%), but that is too few to judge. BEB on G₀W₀'s levels is off by 9.7%.", "The rates, and the cross sections away from the peak, aren't checked.", "On 23 measured first photoelectron bands of transition metals' compounds (mostly closed shells), G₀W₀ is off by a mean of 0.25 eV (2.6%) and at most 0.7 eV, which passes the limit of 5% that was set beforehand. Their deeper levels aren't checked.", "On 16 measured polarisabilities (of hydrides, halides, three metallocenes and OsO4), ωB97M-V is off by a mean of 0.31 Å³ (3.6%), which passes the limit of 6% that was set beforehand, as do its trends. It had no case like this one, so this counts as unchecked."], "vertical_ionisation_energy_eV": {"ωB97M-V": 6.76, "PBE0-D3(BJ)": 6.71, "r²SCAN-D4": 6.68, "B2GP-PLYP-D3(BJ)": 6.82}, "Hartree–Fock_orbitals_[binding_eV,kinetic_eV,electrons]": [[6.9, 46.3, 4, "moved to the ionisation energy"], [11.4, 227.7, 2], [12.2, 187.6, 4], [12.4, 229.1, 4], [13.1, 60.2, 4], [13.3, 26.0, 2], [13.9, 42.0, 4], [14.6, 78.1, 4], [17.9, 28.0, 6], [18.4, 54.6, 2], [18.8, 36.0, 4], [20.3, 47.8, 2], [24.8, 41.5, 4], [29.2, 38.3, 2], [30.5, 37.9, 2], [34.8, 60.8, 2], [91.1, 137.3, 6], [139.7, 72.1, 2], [305.5, 435.9, 14], [425.3, 602.0, 2]], "BEB_cross_section_Å²": {"8 eV": 0.641, "10 eV": 1.66, "12 eV": 2.53, "15 eV": 4.26, "20 eV": 7.76, "30 eV": 13.6, "50 eV": 18.8, "70 eV": 20.3, "100 eV": 20.2, "200 eV": 16.9, "500 eV": 10.5, "1000 eV": 6.57}, "its_peak": {"eV": 82, "Å²": 20.4}, "BEB_rate_coefficient_for_Maxwellian_electrons_m³_per_s": {"kT = 2 eV": {"value": 1.8e-15, "with_the_methods'_highest_and_lowest_ionisation_energies": [1.7e-15, 1.9e-15]}, "kT = 3 eV": {"value": 8.1e-15, "with_the_methods'_highest_and_lowest_ionisation_energies": [7.9e-15, 8.5e-15]}, "kT = 5 eV": {"value": 3.5e-14, "with_the_methods'_highest_and_lowest_ionisation_energies": [3.5e-14, 3.6e-14]}, "kT = 10 eV": {"value": 1.5e-13, "with_the_methods'_highest_and_lowest_ionisation_energies": [1.5e-13, 1.5e-13]}}, "on_G₀W₀'s_levels": {"G₀W₀_levels_[binding_eV,kinetic_eV,electrons,make-up]": [[6.8, 79.2, 4, "81% C 2p"], [8.3, 231.0, 2, "85% Cu 3d"], [8.8, 254.2, 4, "98% Cu 3d"], [9.3, 189.1, 4, "70% Cu 3d, 26% C 2p"], [12.0, 38.5, 4, "78% C 2p"], [12.2, 26.6, 2, "91% C 2p"], [12.7, 41.6, 4, "66% C 2p, 26% H 1s"], [13.7, 48.4, 4, "49% N 2p, 34% C 2p"], [16.1, 45.9, 2, "37% N 2p, 32% C 2p"], [16.4, 38.0, 2, "46% C 2p, 23% H 1s"], [16.8, 36.7, 4, "48% C 2p, 25% C 2s"], [16.9, 27.8, 4, "63% C 2p, 26% H 1s"], [18.4, 45.0, 2, "42% C 2p"], [21.3, 42.1, 4, "55% C 2s, 30% C 2p"], [25.7, 39.1, 4, "55% C 2s, 24% C 2p"], [29.9, 61.9, 2, "44% N 2s, 29% C 2s"], [78.2, 137.1, 6, "100% Cu 3p", "DFT's"], [122.0, 71.9, 2, "99% Cu 3s", "DFT's"], [279.5, 435.4, 14, "99% C 1s", "DFT's"], [393.8, 601.3, 2, "99% N 1s", "DFT's"]], "BEB_cross_section_Å²": {"8 eV": 0.418, "10 eV": 1.3, "12 eV": 2.28, "15 eV": 4.67, "20 eV": 9.1, "30 eV": 15.9, "50 eV": 21.9, "70 eV": 23.5, "100 eV": 23.4, "200 eV": 19.5, "500 eV": 12.2, "1000 eV": 7.65}, "its_peak": {"eV": 82, "Å²": 23.7}, "BEB_rate_coefficient_for_Maxwellian_electrons_m³_per_s": {"kT = 2 eV": 1.5e-15, "kT = 3 eV": 7.9e-15, "kT = 5 eV": 3.8e-14, "kT = 10 eV": 1.7e-13}, "agreement": "Its first level, at 6.76 eV, is within 1% of ωB97M-V's vertical ionisation energy without its spin–orbit shift. Its peak is 16% above that on Hartree–Fock's levels, and its rate at kT = 3 eV is 3% below theirs."}, "in_ωB97M-V": {"dipole_moment_D": 8.35, "mean_polarisability_Å³": 17.2}, "atoms_in_ωB97X-D3(BJ)_Å": "Cu 0.000 0.000 0.000; C -1.029 -1.946 0.327; C 0.179 -2.183 -0.392; C 1.269 -1.776 0.433; C 0.734 -1.287 1.661; C -0.686 -1.392 1.596; H -2.037 -2.175 -0.021; H 0.257 -2.624 -1.386; H 2.328 -1.851 0.179; H 1.312 -0.923 2.512; H -1.386 -1.123 2.388; C -0.234 4.115 -1.732; C -0.156 2.770 -1.166; N -0.096 1.715 -0.722; H 0.040 4.856 -0.968; H 0.458 4.200 -2.582; H -1.258 4.314 -2.078", "run_times": ["ωB97X-D3(BJ) relaxations of a neutral species, with its vibrations, and its single points in four functionals and with spin–orbit coupling, and its ions at that structure, its Hartree–Fock orbitals and its dipole in small fields, in PySCF (17 atoms): 644 s on 8 vCPUs (AMD EPYC).", "ωB97X-D3(BJ) single points of a neutral and its cation, with the neutral's Hartree–Fock orbitals and G0W0 levels, in PySCF (17 atoms): 235 s on 8 vCPUs (AMD EPYC)."]}